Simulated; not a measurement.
{"formula": "BaMg5Bi4", "space_group": "P-3m1", "property": "point defect", "of": {"defect": "Bi vacancy", "site": ["Bi", "2d", "1/3", "2/3", 0.3962]}, "method": {"name": "DD-RSH-CAM supercell at one k-point, with the atoms held where r²SCAN+rVV10 left them after a search in PBEsol, and corrected for its size", "program": "VASP 6.6.1, with our DFT code for the band gap and the permittivities, and pydefect 0.10.1 for the correction", "known_error": "Seven anion vacancies' levels were 0.2 eV from measured ones on average."}, "notes": ["Charges from +3 to −3 were calculated, in a supercell of 60 atoms whose images lie 9.5 Å apart. There, at one mean-value k-point, away from Γ, VASP relaxed 22 defect structures with PBEsol, and then, with r²SCAN+rVV10, the best at each charge that the defect held. A relaxation stops, often at its first step in the second functional, once it is predicted to gain under 4 meV more in the first or 8 meV in the second, and that gain is counted. One that runs out of steps may have up to 50 meV left. The size correction (after Kumagai and Oba) uses a static permittivity of 23 to 24 by axis. Of two sites it is on the one that is lowest at a charge of +3, by 0.35 eV in PBEsol. Its other charges were started only there, and on another site its levels may differ.", "A shallow level's depth isn't the hybrid's own, since the model takes its mass and permittivity from the study in r²SCAN.", "The remaining notes are on the crystal's structure and ground state.", "Without spin–orbit coupling, the gap in r²SCAN+rVV10 of a compound of Pb, Bi or Po can be far wider than the real one, as it is in PbTe and Bi₂Te₃.", "With spin–orbit coupling a gap in r²SCAN+rVV10 is usually too narrow, so it needn't be nearer the real one than the gap without."], "caution": "Some of these results are doubtful; see the notes after them.", "structure": {"cell": {"a": 4.756, "c": 15.643}, "sites": [["Ba", "1a", 0, 0, 0], ["Mg", "1b", 0, 0, 0.5], ["Mg", "2d", "1/3", "2/3", 0.2048], ["Mg", "2d", "1/3", "2/3", 0.67], ["Bi", "2d", "1/3", "2/3", 0.3962], ["Bi", "2d", "1/3", "2/3", 0.8581]], "relaxed_in": "r²SCAN+rVV10", "starting_structure": "a calculated one, made by putting other elements into a structure from the Materials Project or the Crystallography Open Database and relaxing it with the learned potential PET-OMat"}, "values": {"host_band_gap_eV": 0.56, "stable_charges": [1, 0], "transition_levels": [{"charges": "+1/0", "above_valence_band_eV": 0.56, "below_conduction_band_eV": 0.0, "kind": "shallow donor"}]}, "ground_state": {"method": "r²SCAN+rVV10", "program": "our DFT code", "energy_above_hull_meV_per_atom": 7, "magnetic_order": "none"}, "notes_on_the_results": {"notes": ["VASP then ran DD-RSH-CAM on six of the defect's structures and on the perfect cell, with the atoms held. Those are the states that were stable in r²SCAN or might become so, and the hybrid hasn't tested any other charge. The valence-band top is the perfect cell's highest level, moved by r²SCAN's step from its k-point to the true top, and the gap of 0.6 eV is DD-RSH-CAM's by our DFT code. Spin–orbit coupling is left out, and may narrow that gap by up to about 1 eV. DD-RSH-CAM's share of exact exchange falls from 100% at short range to 8% at long range, which is the inverse of the crystal's electronic permittivity, and is half way between at 0.4 Å.", "As the Fermi level rises through the gap, the defect's charge goes from +1 to 0. (+1/0) is shallow: no deeper state of its electron was found, and a hydrogen-like model with a calculated band mass of 0.3 free-electron masses binds it by under 0.01 eV. No negative state was found to be stable in the gap (though the crossing (+1/−1) lies only 0.02 eV inside the conduction band).", "Counting from the valence-band top, the study from r²SCAN+rVV10's energies, in HSE06's gap of 0.6 eV, has (+1/0) at 0.52 eV. That puts (+1/0) 0.07 eV below HSE06's conduction-band bottom.", "At a charge of +1, its 7 nearest Mg (at first 2.93 to 3.19 Å away) move by up to 0.3 Å outwards and 0.3 Å inwards.", "Not every starting structure settled in the search for a distortion that traps an electron at a charge of +3, so a lower state at a charge of +2 may have been missed."]}, "run_times": {"this_property": ["Our DFT code, r²SCAN DFPT permittivity and Born charges with their ground state (10 atoms, 144 k-points, 1,125-point k-mesh for the density and further k-points of its own for the field's response): 2.3 min on 16 vCPUs (AMD EPYC).", "Our DFT code, RPA@r²SCAN dielectric matrix at one q-point with its ground state (10 atoms, 4 k-points, 1,278 empty bands, 150 eV screening cutoff): 35 s on 16 vCPUs (Intel Xeon).", "Our DFT code, DD-RSH-CAM single point (10 atoms, 72 k-points): 86 s on 16 vCPUs (Intel Xeon).", "Our DFT code, DD-RSH-CAM's screened stand-in single point with band energies (10 atoms, 72 k-points, bands at 1 k-point): 81 s on 16 vCPUs (AMD EPYC).", "Our DFT code, r²SCAN single point, 2 runs (10 atoms): 6 s (36 k-points) and 8 s (144 k-points) on 4 vCPUs (AMD EPYC).", "Our DFT code, r²SCAN single point with band energies (10 atoms, 98 k-points, bands at 76 k-points): 11 s on 16 vCPUs (AMD EPYC).", "Our DFT code, r²SCAN single point with band energies, 3 runs (10 atoms, 98 k-points): from 8 s (bands at 5 k-points) to 12 s (bands at 26 k-points) on 4 vCPUs (AMD EPYC), summing to 31 s.", "Our DFT code, HSE06 single point with band energies (10 atoms, 72 k-points, bands at 1 k-point): 69 s on 16 vCPUs (AMD EPYC).", "Our DFT code, r²SCAN single point with band energies (10 atoms, 72 k-points, bands at 4 k-points): 5 s on 4 vCPUs (AMD EPYC).", "Our DFT code, r²SCAN DFPT Γ-point phonons, permittivity and Born charges with their ground state (10 atoms, 144 k-points, 1,125-point k-mesh for the density and further k-points of its own for the field's response): 2.6 min on 16 vCPUs (AMD EPYC).", "pydefect, finite-size charge corrections, 32 runs: 2 to 3 s each on 4 vCPUs, summing to 67 s.", "Its runs, timed or not, include those on the perfect crystal, and the semilocal search for the defect's structures."]}}